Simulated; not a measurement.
{"formula": "Be", "space_group": "P6_3/mmc", "property": "the optical frequencies, with the atoms that move in each", "method": {"name": "lattice dynamics at Γ, starting from the crystal as relaxed in rev-vdW-DF2", "program": "VASP 6.6.1", "run_in": "rev-vdW-DF2", "as_run": ["VASP calculated the vibrations at Γ from displacements in rev-vdW-DF2, for the relaxed crystal."], "in_general": "The harmonic frequencies at the zone centre of the primitive cell are calculated in the ground state's own method and magnetic order, for a metal or an insulator. They leave out the longitudinal shift, anharmonicity and the rest of the zone, so they can't show that a crystal is stable. Against 15 or more crystals' measurements, r²SCAN's and HSE06's highest frequency was typically 2 or 3% off, more if soft. Our DFT code gives the force constants, or VASP the forces on displaced atoms, from which our own scripts take them. The scripts impose the crystal's symmetry and the acoustic sum rule, and find the modes."}, "notes": ["VASP calculated the vibrations at Γ from displacements in rev-vdW-DF2, for the relaxed crystal."], "structure": {"cell": {"a": 2.262, "c": 3.551}, "sites": [["Be", "2c", "1/3", "2/3", 0.25]], "relaxed_in": "rev-vdW-DF2", "starting_structure": "a measured one from the Crystallography Open Database"}, "values": {"lowest_optical_vibration_at_Γ_in_cm⁻¹": 470, "highest_vibration_at_Γ_without_the_longitudinal_shift_in_cm⁻¹": 694}, "notes_on_the_results": {"notes": ["Optical vibrations at Γ in cm⁻¹: 470 (×2), 694.", "The root mean square of all the frequencies at Γ, with the three acoustic ones as zero, is 392 cm⁻¹."]}, "run_times": {"this_calculation": ["VASP, rev-vdW-DF2 forces in one displaced cell for Γ phonons, 2 runs (2 atoms, 15,979 k-points): 36 to 45 s each on 16 vCPUs (AMD EPYC)."]}}